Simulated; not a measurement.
{"material": "amorphous Sc₀.₈B₀.₂O₁.₅ on 4H-SiC", "family": "amorphous insulators on GaN and silicon carbide", "design": {"channel": "4H-SiC", "host": "Sc", "guest": "B", "share": 0.2, "nitrogen": 0}, "what": "band alignment of amorphous Sc₀.₈B₀.₂O₁.₅ on 4H-SiC(0001)", "method": "The line-up is the mean of 10 stacks in r²SCAN, and the insulator's edges are the median of 6 vibrating cells in dielectric-dependent PBE0. All were quenched with the learned potential PET-MAD. The channel's edges are HSE06's, with spin–orbit coupling. The code is our DFT code, but for the channel's lattice and spin–orbit shift and the permittivity, which are VASP's. The interfaces are abrupt, with no interlayer. A stack has a gap if r²SCAN gives it over 0.3 eV at its one k-point. The others are averaged in, and the barriers are unsound if they are the majority. VASP is version 6.6.1, in our patched build r9 for the channel, and our patched build r10 for the permittivity. Stacks and cells of the glass are tested by their structures, with limits of our own, and those that fail are left out of the means. A stack fails if no chain of bonds leads through its insulator, if it holds a molecule of N₂, or if it partly crystallised. A cell of the glass fails for either of the last two reasons, and also counts as partly crystallised if neighbouring cations' bond-order vectors q₆ overlap by over 0.5 on average. One with a bond between two anions is also run in r²SCAN on 2×2×2 k-points, and fails unless it has a gap of at least 0.5 eV there. Any that fail several tests are counted under only one. The method's own check against measurements was made without these tests. In 2 of the 6 cells of the glass that count, the conduction edge passes over a different number of empty levels in the snapshot than at rest, so its shift with the vibrations is partly a change of level. PET-MAD gives forces in two ways, as the gradient of its energy and by a quicker direct prediction, which needn't agree with it. The glass alone was quenched with the gradient. The stacks, and the glasses in the method's own check against measurements, were quenched with the direct forces. On average, the middles of the stacks' films are 84% as dense as the glass. The optical permittivity is from r²SCAN in VASP.", "check_against_measurements": {"summary": "Barriers for holes were compared with 18 photoemission values from three groups, mostly of simple oxides on GaN. A change of insulator within one group's values was 0.63 eV off, against 1.03 eV for predicting no change, but among the metal oxides alone it was hardly better than predicting no change. Barriers for electrons failed the same check (1.6 eV off, no better than no change), and oxynitrides, the interface's own dipole and the other properties are unchecked.", "properties": {"barrier for holes": {"bar": "missed, with an error in a change of 0.63 eV, where 0.5 was allowed and predicting no change gives 1.03", "least_change_taken_as_resolved": "0.65 eV"}}, "failed": {"barrier for electrons": "an error in a change of 1.63 eV, against a bar of 0.50 and 1.60 for predicting no change"}}, "known_limit": "Against 12 measured cases on GaN and SiC, ten of this method's conduction edges were within about 0.8 eV, as often high as low. MgO's was about 3 eV too low, and that of an oxide of Al and Ti 1.5 eV too high. So a change in the barrier for electrons between insulators was no better than predicting none.", "caveats": ["By our own rule, a cell is partly crystallised if its cations' strongest Bragg peak is over half a perfect crystal's. Glassy ones have 0.15 to 0.4 of it, and some lie between.", "The hybrid's gaps of these glasses can miss those of real films by about 2 eV either way. Silica's is 9.9 eV against a measured 8.9 (Afanas'ev and Stesmans, 2000), and MgO's barriers on GaN are 2.3 eV for holes and 0.1 for electrons, against a measured 1.2 and 2.8 (Supardan and colleagues, 2019)."], "percent_of_stacks_with_a_gap": 100.0, "channel_gap_ev": 3.137, "values": {"electron_barrier_ev": 1.122, "hole_barrier_ev": 2.024, "insulator_gap_ev": 6.284, "density_g_cm3": 3.402, "optical_permittivity": 3.839}, "standard_errors_of_sampling": {"electron_barrier_ev": 0.112, "hole_barrier_ev": 0.112, "insulator_gap_ev": 0.063, "density_g_cm3": 0.023, "optical_permittivity": 0.026}, "tests_of_the_structures": {"stacks": {"calculated": 10, "passed": 10}, "cells_of_the_glass": {"calculated": 6, "passed": 6}}, "definitions": "The barrier for holes is the channel's valence edge less the insulator's, and that for electrons is the insulator's conduction edge less the channel's. By our own rule, the glass's valence edge passes over one filled level for every 20 anions, which in oxides usually puts it 0.2 to 0.7 eV under the highest, and with nitrogen can put it further. Its conduction edge passes over up to as many empty levels that are spread over fewer than ten atoms.", "run_times": ["r²SCAN and HSE06 on the channel's crystal in our DFT code (8 atoms): 8 s on 16 vCPUs (Intel Xeon).", "melt and quench of the insulator on the channel with PET-MAD, 10 runs (280 atoms): 692 to 1,556 s each on 16 vCPUs (AMD EPYC, Intel Xeon).", "r²SCAN relaxation of the stack in our DFT code, 10 runs (376 atoms): 175 to 470 s each on 16 vCPUs (Intel Xeon).", "melt, quench and vibrations of the glass with PET-MAD, on its energy's gradient, 6 runs (110 atoms): 3,380 to 3,686 s each on 4 vCPUs (AMD EPYC).", "r²SCAN relaxation of the glass in our DFT code, 6 runs (110 atoms): 105 to 406 s each on 16 vCPUs (AMD EPYC, Intel Xeon).", "levels of the glass in our DFT code, once with HSE06 and twice with dielectric-dependent PBE0, 6 runs (110 atoms): 232 to 527 s each on 16 vCPUs (AMD EPYC, Intel Xeon)."]}